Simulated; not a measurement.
{"formula": "DyIr2Si2", "space_group": "I4/mmm", "property": "Bader charges", "method": {"name": "r²SCAN, with Bader's analysis of the density", "program": "our DFT code", "known_error": "In our tests on ten compounds of lanthanides with 4f in the core, our DFT code's charge on the lanthanide was 0.03 to 0.08 e higher than VASP's, and no other element's differed by more."}, "notes": ["A Bader charge is not an oxidation state: in a salt it's usually smaller, and in an alloy it also counts how the atoms share the space.", "Our own script averages the atoms' charges, and gives any maximum of the density on a bond between two like atoms of a non-metal or metalloid to those atoms.", "Electrons between the atoms, as in an electride, count as an atom's unless the density has a maximum there.", "The values leave out spin–orbit coupling.", "The remaining notes are on the crystal's structure and ground state.", "Dy is calculated as trivalent, with its 4f electrons held in the core, so their moment and levels are left out. Its PAW file is pslibrary's, regenerated with an added f projector that was set by agreement with VASP.", "The ground state's values with spin–orbit coupling are our DFT code's without it, plus the changes that VASP finds in r²SCAN, since our DFT code can't add it with our PAW files that hold 4f electrons in the core."], "caution": "The crystal's structure or ground state is in some doubt; see the notes after the results.", "structure": {"cell": {"a": 4.058, "c": 9.911}, "sites": [["Dy", "2a", 0, 0, 0], ["Ir", "4d", 0, 0.5, 0.25], ["Si", "4e", 0, 0, 0.3781]], "relaxed_in": "r²SCAN", "starting_structure": "a calculated one from the Materials Project"}, "values": {"mean_charges_e": {"Dy": 1.7, "Ir": -1.63, "Si": 0.78}, "mean_basin_volumes_Å3": {"Dy": 15.4, "Ir": 21.3, "Si": 11.8}}, "ground_state": {"method": "r²SCAN", "program": "our DFT code", "energy_above_hull_meV_per_atom": 0, "magnetic_order_without_4f_moments": "none"}, "notes_on_the_results": {"notes": ["The remaining notes are on the crystal's structure and ground state.", "Learned potentials relaxed some other structures of this formula and put them higher, and DFT didn't calculate them, so one may still be lower."]}, "run_times": {"this_property": ["Our DFT code, r²SCAN single point with Bader charges (5 atoms, 1,125 k-points): 24 s on 4 vCPUs (AMD EPYC)."]}}